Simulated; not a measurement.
{"formula": "PaMnFeP2", "space_group": "I-4m2", "property": "electric field gradients and quadrupole couplings", "method": {"name": "r²SCAN", "program": "dft", "known_error": "In our tests on 74 crystals, 83 quadrupole couplings of various elements lay typically 10% from the measured ones, and within 25% four times in five, though small ones can be far off."}, "notes": ["The gradients are for atoms at rest. Vzz is the tensor's principal value of largest size. A coupling is the size of eQVzz/h, for the isotope's tabulated quadrupole moment Q (Stone, IAEA, INDC(NDS)-0833, 2021).", "Spin–orbit coupling is left out, which can move the gradients at and beside Pa. In our tests it moved some heavy elements' by next to nothing, and Bi's in Bi₂Se₃ by over half.", "The remaining notes are on the crystal's structure and ground state.", "Few compounds of Pa have been made, so a missing competing phase is likelier than usual.", "r²SCAN puts the magnetic metals Cr, Fe and Co too low in energy beside many of their compounds, so one that has been made can seem unstable, most of all where that element is among its competing phases.", "DFT can miss strong correlation in the 5f bands of protactinium, so the real states at the Fermi level may be quite different."], "caution": "Some of these results are doubtful; see the notes after them.", "values": {"sites": {"Pa": {"Vzz_1e21_V_per_m2": null}, "Mn": {"Vzz_1e21_V_per_m2": -2.22, "asymmetry": 0.0, "Vzz_axis": "along c", "isotope": "55Mn", "quadrupole_coupling_size_MHz": 17.8, "highest_NQR_line_MHz": 5.33}, "Fe": {"Vzz_1e21_V_per_m2": -2.25, "asymmetry": 0.0}, "P": {"Vzz_1e21_V_per_m2": 5.46, "asymmetry": 0.25}}}, "structure": {"cell": {"a": 3.877, "c": 9.3}, "sites": [["Pa", "2a", 0, 0, 0], ["Mn", "2c", 0, 0.5, 0.25], ["Fe", "2d", 0, 0.5, 0.75], ["P", "4e", 0, 0, 0.3642]], "relaxed_in": "r²SCAN", "starting_structure": "a calculated one from the Alexandria database"}, "ground_state": {"method": "r²SCAN", "program": "dft", "energy_above_hull_meV_per_atom": 81, "magnetic_order": "none"}, "notes_on_the_results": {"notes": ["In 10²¹ V/m², Vzz comes out as −10.7 (asymmetry 0.00) at Pa. That isn't given as a value, since the f shell may be partly filled, and this calculation can't be relied on for which of its orbitals are filled.", "By Löwdin's projections, Mn's d orbitals hold 6.15 electrons, and dxy + dx²−y² − (dxz + dyz)/2 − dz² is −0.08, with z along the axis of Vzz. These counts move charge from anions to cations, so they compare only between sites with like neighbours, and to about 0.03 electron. A positive imbalance makes Vzz more positive, but uneven p orbitals, which aren't counted, often outweigh it.", "At Fe and P, a coarser mesh of k-points may change the gradient by up to a quarter, or by 0.04 × 10²¹ V/m² where it is small."]}, "run_times": {"this_property": ["r²SCAN single point with electric field gradients, 2 runs (5 atoms): 84 s (3,087 k-points) and 2.2 min (5,400 k-points) on 4 vCPUs (Intel Xeon).", "r²SCAN single point (5 atoms, 1,600 k-points): 72 s on 4 vCPUs (Intel Xeon).", "Together these used 19 vCPU-minutes."]}}